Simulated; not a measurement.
{"formula": "CaSiN2", "space_group": "Pbca", "property": "relaxed structure and ground state", "method": {"name": "r²SCAN", "program": "dft", "in_general": "The crystal is relaxed with density functional theory in a plane-wave PAW code, using r²SCAN, a meta-GGA functional, with spin. DFT starts from a learned potential's guess (PET-MAD or PET-OMat) where that lies near the starting structure, and from the starting structure too where the guess goes far. A few collinear magnetic orders are tried wherever a moment survives, and the relaxation keeps the starting symmetry unless such an order lowers it. All this is at 0 K, for perfectly ordered crystals, without zero-point energy, spin–orbit coupling, a Hubbard U or long-range dispersion forces."}, "structure": {"cell": {"a": 5.121, "b": 10.196, "c": 14.788}, "sites": [["Ca", "8c", 0.1521, 0.2257, 0.1875], ["Ca", "8c", 0.241, 0.509, 0.5651], ["Si", "8c", 0.1837, 0.23, 0.4373], ["Si", "8c", 0.2272, 0.5163, 0.812], ["N", "8c", 0.0949, 0.5232, 0.2156], ["N", "8c", 0.1486, 0.7231, 0.0354], ["N", "8c", 0.1953, 0.5732, 0.4091], ["N", "8c", 0.2234, 0.1799, 0.8382]], "relaxed_in": "r²SCAN", "starting_structure": "a measured one from the Crystallography Open Database", "before_relaxation": {"space_group": "Pbca", "cell": {"a": 5.123, "b": 10.207, "c": 14.823}, "sites": [["Ca", "8c", 0.1538, 0.2259, 0.1876], ["Ca", "8c", 0.2414, 0.5097, 0.565], ["Si", "8c", 0.1828, 0.23, 0.4372], ["Si", "8c", 0.2265, 0.5166, 0.8121], ["N", "8c", 0.0949, 0.5226, 0.2155], ["N", "8c", 0.1495, 0.7239, 0.0354], ["N", "8c", 0.1972, 0.5732, 0.409], ["N", "8c", 0.2238, 0.1798, 0.8382]]}}, "values": {"volume_Å3_per_atom": 12.06, "density_g_per_cm3": 3.31, "formation_energy_eV_per_atom": -1.434, "cohesive_energy_eV_per_atom": 5.52, "band_gap_eV": 4.01, "least_direct_gap_eV": 4.01, "magnetic_order": "none"}, "measured": ["Measured at 150 K: a = 5.123 Å, b = 10.207 Å and c = 14.823 Å (Gál et al., Inorganic Chemistry, 2004; COD 4311197). The relaxed volume is 0.4% smaller. In the measured cell, the relaxed fractional coordinates put every atom within 0.01 Å of its measured place."], "notes_on_the_results": {"notes": ["Relaxed CaSiN₂: space group Pbca, 64 atoms in the primitive cell, 12.06 Å³ per atom, 3.31 g/cm³", "Neighbours: Ca1 has 8 N at 2.43 to 3.10 Å, 2 Si at 3.03 and 3.10 Å and 1 Ca at 3.03 Å [2 more N at 3.68 to 3.71 Å]. Ca2 has 6 N (4 at 2.40 to 2.47 and 2 at 2.81 to 3.03 Å), 1 Si at 2.97 Å and 1 Ca at 3.03 Å [2 more N at 3.28 to 3.37 Å]. Si1 and Si2 have 4 N at 1.73 to 1.76 Å [SiN₄ tetrahedron, angles 104 to 120°]. N1 and N3 have 2 Si at 1.74 to 1.76 Å (126 to 129° apart) and 4 Ca (2 at 2.40 to 2.47 and 2 at 2.76 to 3.08 Å). N2 and N4 have 2 Si at 1.73 to 1.75 Å (131 to 136° apart) and 3 Ca (2 at 2.43 to 2.47 and 1 at 2.81 to 3.10 Å). The shortest Si–Si distance is 3.13 Å.", "Formation energy: −1.434 eV per atom, from fcc Ca (space group Fm-3m), Si (space group Fd-3m) and N₂ molecules.", "Magnetism: no moments survive from a start with parallel spins.", "Band gap (r²SCAN): 4.01 eV, direct, at Γ. The conduction bands are as low at a point near k = (0, 0.17, 0), to within 0.01 eV. Here k is in the reciprocal axes of the conventional cell."]}, "run_times": {"this_calculation": ["The learned potential PET-MAD, first guess at the structure, which DFT may not use (64 atoms): 13 s on 4 vCPUs (Intel Xeon).", "r²SCAN single point (64 atoms, 16 k-points, spin-polarised): 80 s on 4 vCPUs (Intel Xeon 6975P-C).", "r²SCAN single point (64 atoms, 60 k-points): 3 s on one H100 GPU.", "r²SCAN relaxation (64 atoms, 16 k-points, 6 steps): 18 s on 16 vCPUs (AMD EPYC).", "r²SCAN single point with band energies, 2 runs (64 atoms, 16 k-points): 19 s (bands at 4 k-points) and 34 s (bands at 36 k-points) on 16 vCPUs (AMD EPYC).", "Together these used 25 vCPU-minutes and 3 s of an H100."]}}